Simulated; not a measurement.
{"formula": "C14H9IN2", "space_group": "P-1", "property": "spin–orbit splittings at the band edges", "method": {"name": "r²SCAN with spin–orbit coupling", "program": "dft", "known_error": "In our tests on 11 semiconductors with no atom heavier than tellurium, r²SCAN's split-off energies were typically 5% under the measured ones (in Carrier and Wei, arXiv:cond-mat/0403409), while its gaps are usually too narrow, and its spin splittings have had only one test against measurement (Sakano et al., arXiv:1205.3005)."}, "notes": ["The bands, and so the gap, were made self-consistent with spin–orbit coupling, with no atom moved.", "The crystal has an inversion, which with time reversal keeps every level twofold, so no band's spins are split.", "Coordinates of k are in the reciprocal axes of the conventional cell.", "The remaining notes are on the crystal's structure and ground state.", "In a crystal of molecules, the gap in r²SCAN+rVV10 was typically 35 to 45% narrower than by G₀W₀ in our tests."], "structure": {"cell": {"a": 4.047, "b": 11.338, "c": 13.416, "alpha": 71.2, "beta": 90.4, "gamma": 83.82}, "sites": [["C", "2i", 0.0055, 0.3408, 0.377], ["C", "2i", 0.0196, 0.1676, 0.5789], ["C", "2i", 0.1333, 0.7098, 0.4401], ["C", "2i", 0.134, 0.6231, 0.5417], ["C", "2i", 0.1548, 0.2187, 0.3971], ["C", "2i", 0.1638, 0.1321, 0.498], ["C", "2i", 0.198, 0.2435, 0.9726], ["C", "2i", 0.2237, 0.3639, 0.9739], ["C", "2i", 0.2781, 0.0865, 0.8845], ["C", "2i", 0.3154, 0.2088, 0.887], ["C", "2i", 0.3625, 0.4498, 0.8902], ["C", "2i", 0.4057, 0.7443, 0.2841], ["C", "2i", 0.4629, 0.294, 0.8029], ["C", "2i", 0.4818, 0.415, 0.8061], ["H", "2i", 0.0028, 0.5921, 0.7016], ["H", "2i", 0.0337, 0.0996, 0.6577], ["H", "2i", 0.0858, 0.1765, 0.0361], ["H", "2i", 0.1341, 0.3902, 0.0405], ["H", "2i", 0.2505, 0.528, 0.5565], ["H", "2i", 0.2795, 0.0369, 0.5147], ["H", "2i", 0.3785, 0.5446, 0.8905], ["H", "2i", 0.4086, 0.5196, 0.2592], ["H", "2i", 0.4263, 0.8414, 0.2802], ["N", "2i", 0.243, 0.9879, 0.8808], ["N", "2i", 0.274, 0.6677, 0.3613], ["I", "2i", 0.3727, 0.1648, 0.2746]], "relaxed_in": "r²SCAN+rVV10", "starting_structure": "a measured one from the Crystallography Open Database"}, "values": {"r²SCAN_gap_without_the_coupling_eV": 2.17, "r²SCAN_gap_with_the_coupling_eV": 2.15, "valence_top_at": "near k = (0.42, 0.33, 0.33)", "conduction_bottom_at": "Γ", "valence_spin_splitting_meV": 0, "valence_spin_splitting_coefficient_α_eV_Å": 0, "conduction_spin_splitting_meV": 0, "conduction_spin_splitting_coefficient_α_eV_Å": 0}, "ground_state": {"method": "r²SCAN+rVV10", "program": "dft", "energy_above_hull_meV_per_atom": 298, "magnetic_order": "none"}, "notes_on_the_results": {"notes": ["Without the coupling, neither edge is a threefold level that lies clear of the other bands, so no split-off energy is given."]}, "run_times": {"this_property": ["r²SCAN single point, 2 runs (52 atoms): 8 s (20 k-points) and 28 s (72 k-points) on 16 vCPUs (Intel Xeon).", "r²SCAN single point with band energies, 2 runs (52 atoms, 20 k-points): 23 s (bands at 60 k-points) and 53 s (bands at 97 k-points) on 16 vCPUs (Intel Xeon).", "r²SCAN+SOC single point with band energies (52 atoms, 20 k-points, with a search for the band edges over many further k-points): 46 s on 16 vCPUs (Intel Xeon).", "Together these used 42 vCPU-minutes."]}}